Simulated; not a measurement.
{"formula": "Na2CuSb2", "space_group": "C2/m", "property": "Bader charges", "method": {"name": "r²SCAN+rVV10, with Bader's analysis of the density", "program": "our DFT code", "known_error": "In our tests on over 100 crystals, our DFT code's and VASP's mean charges of an element differed by 0.01 e in the median, and by about 0.3 e at most, in perchlorates, where our DFT code's match a calculation with all the electrons."}, "notes": ["Sites are numbered by element in the order of the structure's list, and are given only where an element's atoms differ by 0.05 e or more.", "A Bader charge is not an oxidation state: in a salt it's usually smaller, and in an alloy it also counts how the atoms share the space.", "Our own script averages the atoms' charges, and gives any maximum of the density on a bond between two like atoms of a non-metal or metalloid to those atoms.", "Electrons between the atoms, as in an electride, count as an atom's unless the density has a maximum there.", "The values leave out spin–orbit coupling."], "values": {"mean_charges_e": {"Na": 0.82, "Cu": -0.14, "Sb": -0.75}, "charges_of_unlike_sites_e": {"Sb1": -0.57, "Sb2": -0.93}, "mean_basin_volumes_Å3": {"Na": 9.9, "Cu": 19.5, "Sb": 40.5}}, "structure": {"cell": {"a": 11.2, "b": 4.549, "c": 10.847, "beta": 119.47}, "sites": [["Na", "4i", 0.0057, 0, 0.1757], ["Na", "4i", 0.1886, 0, 0.6028], ["Cu", "4i", 0.2789, 0, 0.1414], ["Sb", "4i", 0.3531, 0, 0.9387], ["Sb", "4i", 0.4886, 0, 0.6239]], "relaxed_in": "r²SCAN+rVV10", "starting_structure": "a calculated one from the Alexandria database"}, "ground_state": {"method": "r²SCAN+rVV10", "program": "our DFT code", "energy_above_hull_meV_per_atom": 31, "magnetic_order": "none"}, "run_times": {"this_property": ["Our DFT code, r²SCAN+rVV10 single point with Bader charges (10 atoms, 432 k-points): 22 s on 16 vCPUs (Intel Xeon)."]}}